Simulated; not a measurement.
{"formula": "LiFeV(PO4)2F2", "space_group": "P1", "property": "band gap", "method": {"name": "HSE06, without phonons or spin–orbit coupling", "program": "dft", "known_error": "In our tests on 44 magnetic insulators of 3d metals, HSE06 missed the measured gap, mostly an edge of absorption, by 0.7 eV on average, and was usually too wide."}, "notes": ["Whether the gap is direct is judged in the zone of the magnetic cell, which is twice as large as the crystal's primitive cell and folds its bands.", "Excitations within a partly filled d shell can absorb light far below this gap.", "The remaining notes are on the crystal's structure and ground state.", "r²SCAN+U can choose the wrong magnetic order, or give one to a crystal that really has none."], "structure": {"cell": {"a": 5.074, "b": 5.281, "c": 7.264, "alpha": 109.86, "beta": 105.86, "gamma": 97.04}, "sites": [["Li", "1a", 0, 0, 0], ["Fe", "1a", 0.5783, 0.9355, 0.3328], ["V", "1a", 0.0698, 0.4336, 0.8225], ["P", "1a", 0.5047, 0.5578, 0.5857], ["P", "1a", 0.6329, 0.3156, 0.0688], ["O", "1a", 0.3115, 0.2289, 0.9531], ["O", "1a", 0.3356, 0.5642, 0.7392], ["O", "1a", 0.4265, 0.2652, 0.4234], ["O", "1a", 0.4284, 0.77, 0.4973], ["O", "1a", 0.7248, 0.1032, 0.1576], ["O", "1a", 0.7245, 0.6123, 0.2253], ["O", "1a", 0.7936, 0.2883, 0.9092], ["O", "1a", 0.8181, 0.6491, 0.7278], ["F", "1a", 0.2067, 0.7573, 0.0845], ["F", "1a", 0.934, 0.121, 0.5693]], "relaxed_in": "r²SCAN+U (U = 2.5 eV on Fe and 1 eV on V)", "starting_structure": "a calculated one from the Materials Project"}, "values": {"band_gap_eV": 3.09, "gap_type": "indirect, but nearly direct", "least_direct_gap_eV": 3.12, "sizes_of_the_largest_moments_within_atomic_spheres_μB": {"Fe": 4.09, "V": 0.78}}, "ground_state": {"method": "r²SCAN+U", "program": "dft", "energy_above_hull_meV_per_atom": 3, "band_gap_eV": 1.54, "magnetic_order": "antiferromagnetic"}, "run_times": {"this_property": ["HSE06 single point with band energies (30 atoms, 24 k-points, bands at 5 k-points, spin-polarised): 2.8 min on 16 vCPUs (Intel Xeon)."]}}